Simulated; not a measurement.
{"formula": "BaRh2Si9", "space_group": "C2/c", "property": "point defect", "of": {"defect": "Rh vacancy", "site": ["Rh", "4e", 0, 0.569, 0.25]}, "method": {"name": "HSE06 supercell at one k-point, with the atoms held where r²SCAN left them after a search in PBEsol, and corrected for its size", "program": "VASP 6.6.1, with our DFT code for the band gap and the permittivities, and pydefect 0.10.1 for the correction"}, "notes": ["The remaining notes are on the crystal's structure and ground state.", "In an intermetallic compound, boride, carbide or silicide of a transition metal, the gap in r²SCAN can be too wide as well as too narrow."], "caution": "Some of these results are doubtful; see the notes after them.", "structure": {"cell": {"a": 6.235, "b": 21.366, "c": 6.249, "beta": 90.36}, "sites": [["Ba", "4e", 0, 0.1869, 0.25], ["Rh", "4e", 0, 0.569, 0.25], ["Rh", "4e", 0, 0.9318, 0.25], ["Si", "4e", 0, 0.7504, 0.25], ["Si", "8f", 0.0006, 0.3402, 0.5248], ["Si", "8f", 0.1264, 0.0435, 0.1113], ["Si", "8f", 0.128, 0.4555, 0.3889], ["Si", "8f", 0.2267, 0.159, 0.7528]], "relaxed_in": "r²SCAN", "starting_structure": "a calculated one from the Materials Project"}, "values": {"host_band_gap_eV": 0.34, "stable_charges": [0, -1], "further_charges_may_be_stable": true, "transition_levels": [{"charges": "0/-1", "above_valence_band_eV": 0.25, "below_conduction_band_eV": 0.09}]}, "ground_state": {"method": "r²SCAN", "program": "our DFT code", "energy_above_hull_meV_per_atom": 11, "magnetic_order": "none"}, "notes_on_the_results": {"notes": ["Charges from +3 to −1 were calculated, in a supercell of 96 atoms whose images lie 12.5 Å apart. There, at one mean-value k-point, away from Γ, VASP relaxed eleven defect structures with PBEsol, and then, with r²SCAN, the best at each charge that the defect held. A relaxation stops, often at its first step in the second functional, once it is predicted to gain under 4 meV more in the first or 8 meV in the second, and that gain is counted. One that runs out of steps may have up to 50 meV left. The size correction (after Kumagai and Oba) uses a static permittivity of 30 to 45 by axis, from our DFT code's perturbation theory with r²SCAN. That functional gives this crystal a direct gap of only 0.30 eV, so the permittivity is a rough one, from a coarse k-mesh that avoids the points of high symmetry. Of two sites it is on the one that is lowest at a charge of +1, by 0.21 eV in PBEsol. Its other charges were started only there, and on another site its levels may differ.", "VASP then ran HSE06 on three of the defect's structures and on the perfect cell, with the atoms held. Those are the states that were stable in r²SCAN or might become so, and the hybrid hasn't tested any other charge. The valence-band top is the perfect cell's highest level, moved by r²SCAN's step from its k-point to the true top, and the gap of 0.3 eV is HSE06's by our DFT code.", "A charge of +1 isn't counted, since its last carriers may belong to the host, and stay near the defect only in so small a cell. But it may be a real state of the defect.", "As the Fermi level rises through the gap, the defect's charge seems to go from +1 to 0, then −1. (+1/0) isn't settled, and came out 0.16 eV above the valence-band top and 0.18 eV below the conduction-band bottom. (0/−1) lies 0.25 eV above the valence-band top and 0.09 eV below the conduction-band bottom.", "Counting from the valence-band top, the study from r²SCAN's energies, in the same gap, has (0/−1) at 0.34 eV.", "At a charge of +1, its 8 nearest Si (at first 2.40 to 2.70 Å away) move by up to 0.2 Å outwards and 0.1 Å inwards. At a charge of 0, with one unpaired electron, its 8 nearest Si (at first 2.40 to 2.70 Å away) move by up to 0.2 Å outwards and 0.2 Å inwards. At a charge of −1, its 8 nearest Si (at first 2.40 to 2.70 Å away) move by up to 0.1 Å outwards and 0.2 Å inwards.", "The level (0/−1) lies so near the conduction-band bottom that the charge −1 may not be stable."], "on_the_method": {"known_error": "This sort of defect wasn't checked systematically, but donors' levels deeper than 0.1 eV were 0.3 eV from measured ones on average, and anion vacancies' 0.5 eV."}}, "run_times": {"this_property": ["Our DFT code, r²SCAN single point (24 atoms, 24 k-points): 6 s on 4 vCPUs (AMD EPYC 9R45).", "Our DFT code, HSE06 single point with band energies, 3 runs (24 atoms, 36 k-points): from 2.4 min (bands at 5 k-points) to 3.9 min (bands at 10 k-points) on 32 vCPUs, summing to 8.8 min.", "Our DFT code, r²SCAN single point with band energies (24 atoms, 48 k-points, bands at 4 k-points): 24 s on 4 vCPUs (Intel Xeon Platinum 8375C).", "Our DFT code, r²SCAN DFPT permittivity and Born charges with their ground state (24 atoms, 36 k-points): 35 min on 4 vCPUs (Intel Xeon).", "Our DFT code, r²SCAN DFPT Γ-point phonons with their ground state (24 atoms, 36 k-points): 3.8 min on one H100 GPU.", "pydefect, finite-size charge corrections, 13 runs: 1 to 5 s each on 4 vCPUs, summing to 37 s.", "Its runs, timed or not, include those on the perfect crystal, and the semilocal search for the defect's structures."]}}